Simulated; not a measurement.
{"material": "monolayer h-BN on Ta(100)", "family": "monolayer boron nitride on conductors", "design": {"channel": "h-BN", "contact": "Ta", "face": "(100)"}, "system": "monolayer h-BN on Ta(100)", "channel": "h-BN", "contact": "Ta", "contact_structure": "bcc", "contact_face": "(100)", "method": "One unstrained sheet on a slab of the contact, relaxed in r²SCAN+rVV10 by our DFT code, with 0.1 eV of Gaussian smearing, from a structure that the learned potential PET-MAD had chosen and relaxed. The free sheet's HSE06 band edges, with spin–orbit shifts from r²SCAN in VASP, are placed by the electrostatic potential at the sheet's innermost atoms. The values are the cells' weighted mean.", "check_against_measurements": {"summary": "Against published spectra on nine clean conductors (graphite, and faces of Cu, Ni, Pt, Ir, Rh and Ru, such as those of Fernandez et al.), the hole barriers were all too low, by 0.49 eV on average. The change from one contact to another was 0.40 eV off (root mean square), against 0.93 for predicting no change, or 0.39 against 0.52 without Ni. Rh counts at the upper of its two bands, and Ru at an upper band that was read by eye from a figure of Brugger et al. (2008). With the value that they state, the change is 1.14 eV off, against 1.44. A tenth measured contact gave no result. The other properties, the metallic compounds and the layered conductors but graphite weren't compared. These figures are from single relaxations, with no second start close to the contact.", "properties": {"hole barrier": {"bar": "missed, with an error in a change of 1.14 eV if Ru counts at its source's own value, against a bar of 0.40 and 1.44 for predicting no change, though the least resolved change rests on the 0.40 eV that its upper band gives", "least_change_taken_as_resolved": "0.4 eV"}}}, "known_limit": "A grown sheet's large moiré, with its tightly and loosely bound regions, isn't represented. Free h-BN's calculated conduction edge lies at Γ and near the vacuum level, so it is probably a diffuse state outside the sheet, which a contact would move. It was shifted rigidly all the same. The barrier to the sheet's own band at K is about 0.5 eV higher.", "limits": "This is an ideal, clean and static contact to an undoped sheet, unlike a metal that is evaporated straight onto one. The free sheet's edges are moved rigidly, which leaves out the contact's screening of the gap and the mixing of their states. Barriers read from transistors can be far lower. Only pure Fe, Co and Ni have spin, and no charge density wave is looked for, though a contact's free top layer can relax into one. The sheet can shift one thin slab's work function by up to about 0.3 eV.", "caution": "Some of these results are doubtful; see the notes after them.", "definitions": "The electron barrier is the sheet's conduction edge less the Fermi level, and the hole barrier the Fermi level less its valence edge. The spacing is between the two facing planes of atoms. The work of separation parts the two without letting either relax.", "free_sheet": {"structure": "honeycomb", "lattice_A": [2.499, 2.499], "ionisation_energy_eV": 6.576, "electron_affinity_eV": 0.955}, "values": {"electron_barrier_eV": 1.667, "hole_barrier_eV": 3.954, "work_function_of_slab_underside_eV": 3.949, "vacuum_level_change_on_adding_sheet_eV": -0.913, "rigid_work_of_separation_J_per_m2": 1.21, "spacing_between_outer_planes_A": 2.459}, "cells": [{"contact_thickness": "5 planes", "contact_strains": [0.0328, -0.0355], "area_A2": 64.92, "weight": 0.5, "values": {"electron_barrier_eV": 1.695, "hole_barrier_eV": 3.926, "work_function_of_slab_underside_eV": 3.937, "vacuum_level_change_on_adding_sheet_eV": -0.873, "rigid_work_of_separation_J_per_m2": 1.199, "spacing_between_outer_planes_A": 2.466}, "largest_force_eV_per_A": 0.03, "structure_from_learned_potential": {"cell_A": [[-7.498, 0.0, 0.0], [2.499, -8.658, 0.0], [0.0, 0.0, 23.099]], "symbols": ["B", "N", "B", "N", "B", "N", "B", "N", "B", "N", "B", "N", "B", "N", "B", "N", "B", "N", "B", "N", "B", "N", "B", "N", "Ta", "Ta", "Ta", "Ta", "Ta", "Ta", "Ta", "Ta", "Ta", "Ta", "Ta", "Ta", "Ta", "Ta", "Ta", "Ta", "Ta", "Ta", "Ta", "Ta", "Ta", "Ta", "Ta", "Ta", "Ta", "Ta", "Ta", "Ta", "Ta", "Ta"], "positions_A": [[-5.395, -10.434, 15.771], [-5.388, -8.987, 15.644], [-6.653, -8.251, 15.444], [-6.69, -6.802, 15.693], [-7.919, -6.076, 15.896], [-7.932, -4.642, 16.048], [-2.931, -10.43, 15.914], [-2.91, -8.986, 15.838], [-4.148, -8.258, 15.684], [-4.163, -6.798, 15.626], [-5.442, -6.067, 15.517], [-5.458, -4.627, 15.75], [-6.691, -3.912, 16.031], [-6.678, -2.476, 16.099], [-0.421, -10.43, 15.358], [-0.433, -8.958, 15.574], [-1.662, -8.257, 15.781], [-1.664, -6.812, 15.89], [-2.916, -6.092, 15.801], [-2.926, -4.658, 15.644], [-4.202, -3.915, 15.497], [-4.193, -2.467, 15.672], [-1.66, -3.937, 15.773], [-1.648, -2.498, 15.645], [-0.107, -0.009, 13.313], [-4.451, -1.449, 13.508], [-1.718, -2.812, 13.307], [1.284, -4.378, 13.395], [-3.402, -5.739, 13.403], [-0.285, -7.278, 13.549], [-2.698, -7.918, 11.878], [-2.308, -0.704, 11.786], [0.656, -2.172, 11.901], [-3.977, -3.601, 11.859], [-1.046, -5.082, 11.911], [1.868, -6.483, 11.837], [-0.417, -7.215, 10.135], [0.0, 0.0, 10.135], [-4.582, -1.443, 10.135], [-1.666, -2.886, 10.135], [1.25, -4.329, 10.135], [-3.333, -5.772, 10.135], [1.875, -6.494, 8.45], [-2.708, -7.937, 8.45], [-2.291, -0.722, 8.45], [0.625, -2.165, 8.45], [-3.957, -3.608, 8.45], [-1.041, -5.051, 8.45], [-3.333, -5.772, 7.0], [-0.417, -7.215, 7.0], [2.499, -8.658, 7.0], [-4.582, -1.443, 7.0], [-1.666, -2.886, 7.0], [1.25, -4.329, 7.0]]}, "structure_after_dft": {"cell_A": [[-7.498, 0.0, 0.0], [2.499, -8.658, 0.0], [0.0, 0.0, 23.099]], "symbols": ["B", "N", "B", "N", "B", "N", "B", "N", "B", "N", "B", "N", "B", "N", "B", "N", "B", "N", "B", "N", "B", "N", "B", "N", "Ta", "Ta", "Ta", "Ta", "Ta", "Ta", "Ta", "Ta", "Ta", "Ta", "Ta", "Ta", "Ta", "Ta", "Ta", "Ta", "Ta", "Ta", "Ta", "Ta", "Ta", "Ta", "Ta", "Ta", "Ta", "Ta", "Ta", "Ta", "Ta", "Ta"], "positions_A": [[-5.526, -10.348, 15.788], [-5.515, -8.894, 15.681], [-6.787, -8.164, 15.402], [-6.838, -6.708, 15.709], [-8.061, -5.986, 15.96], [-8.069, -4.553, 16.143], [-3.067, -10.336, 15.994], [-3.047, -8.892, 16.048], [-4.283, -8.168, 15.878], [-4.312, -6.712, 15.823], [-5.577, -5.995, 15.658], [-5.602, -4.54, 15.73], [-6.832, -3.821, 16.043], [-6.813, -2.392, 16.156], [-0.561, -10.341, 15.318], [-0.58, -8.866, 15.568], [-1.795, -8.178, 15.872], [-1.811, -6.72, 15.992], [-3.062, -6.004, 15.94], [-3.069, -4.568, 15.755], [-4.334, -3.826, 15.584], [-4.344, -2.375, 15.661], [-1.8, -3.85, 15.857], [-1.785, -2.418, 15.638], [-0.193, -0.061, 13.326], [-4.529, -1.59, 13.374], [-1.731, -2.703, 13.291], [1.336, -4.369, 13.266], [-3.364, -5.704, 13.319], [-0.261, -7.234, 13.426], [-2.727, -7.935, 11.849], [-2.335, -0.686, 11.727], [0.643, -2.173, 11.808], [-3.949, -3.624, 11.752], [-1.037, -5.052, 11.838], [1.896, -6.492, 11.787], [-0.417, -7.215, 10.106], [0.0, 0.0, 10.106], [-4.582, -1.443, 10.106], [-1.666, -2.886, 10.106], [1.25, -4.329, 10.106], [-3.333, -5.772, 10.106], [1.875, -6.494, 8.438], [-2.708, -7.937, 8.438], [-2.291, -0.722, 8.438], [0.625, -2.165, 8.438], [-3.957, -3.608, 8.438], [-1.041, -5.051, 8.438], [-3.333, -5.772, 6.992], [-0.417, -7.215, 6.992], [2.499, -8.658, 6.992], [-4.582, -1.443, 6.992], [-1.666, -2.886, 6.992], [1.25, -4.329, 6.992]]}}, {"contact_thickness": "6 planes", "contact_strains": [0.0328, -0.0355], "area_A2": 64.92, "weight": 0.5, "values": {"electron_barrier_eV": 1.639, "hole_barrier_eV": 3.982, "work_function_of_slab_underside_eV": 3.961, "vacuum_level_change_on_adding_sheet_eV": -0.954, "rigid_work_of_separation_J_per_m2": 1.22, "spacing_between_outer_planes_A": 2.453}, "largest_force_eV_per_A": 0.024, "structure_from_learned_potential": {"cell_A": [[-7.498, 0.0, 0.0], [2.499, -8.658, 0.0], [0.0, 0.0, 24.768]], "symbols": ["B", "N", "B", "N", "B", "N", "B", "N", "B", "N", "B", "N", "B", "N", "B", "N", "B", "N", "B", "N", "B", "N", "B", "N", "Ta", "Ta", "Ta", "Ta", "Ta", "Ta", "Ta", "Ta", "Ta", "Ta", "Ta", "Ta", "Ta", "Ta", "Ta", "Ta", "Ta", "Ta", "Ta", "Ta", "Ta", "Ta", "Ta", "Ta", "Ta", "Ta", "Ta", "Ta", "Ta", "Ta", "Ta", "Ta", "Ta", "Ta", "Ta", "Ta"], "positions_A": [[-7.6, -9.741, 17.141], [-7.591, -8.289, 17.322], [-8.825, -7.594, 17.579], [-8.81, -6.148, 17.528], [-10.051, -5.42, 17.402], [-10.066, -3.964, 17.331], [-5.058, -9.761, 17.467], [-5.044, -8.323, 17.338], [-6.312, -7.602, 17.029], [-6.34, -6.122, 17.201], [-7.563, -5.419, 17.453], [-7.566, -3.975, 17.578], [-8.817, -3.256, 17.493], [-8.821, -1.824, 17.317], [-2.591, -9.737, 17.711], [-2.574, -8.3, 17.768], [-3.794, -7.598, 17.453], [-3.789, -6.15, 17.328], [-5.049, -5.412, 17.079], [-5.093, -3.966, 17.376], [-6.321, -3.242, 17.593], [-6.334, -1.809, 17.756], [-3.845, -3.234, 17.227], [-3.858, -1.793, 17.424], [-0.055, 0.072, 14.988], [-4.537, -1.488, 15.057], [-1.736, -2.835, 15.079], [1.372, -4.412, 15.199], [-3.452, -5.785, 15.008], [-0.265, -7.21, 15.179], [-2.682, -7.939, 13.561], [-2.308, -0.711, 13.518], [0.62, -2.195, 13.575], [-3.964, -3.602, 13.505], [-1.04, -5.03, 13.527], [1.867, -6.481, 13.437], [-0.417, -7.215, 11.853], [0.0, 0.0, 11.853], [-4.582, -1.443, 11.853], [-1.666, -2.886, 11.853], [1.25, -4.329, 11.853], [-3.333, -5.772, 11.853], [1.875, -6.494, 10.121], [-2.708, -7.937, 10.121], [-2.291, -0.722, 10.121], [0.625, -2.165, 10.121], [-3.957, -3.608, 10.121], [-1.041, -5.051, 10.121], [-3.333, -5.772, 8.454], [-0.417, -7.215, 8.454], [2.499, -8.658, 8.454], [-4.582, -1.443, 8.454], [-1.666, -2.886, 8.454], [1.25, -4.329, 8.454], [-1.041, -5.051, 7.0], [1.875, -6.494, 7.0], [-2.708, -7.937, 7.0], [-2.291, -0.722, 7.0], [0.625, -2.165, 7.0], [-3.957, -3.608, 7.0]]}, "structure_after_dft": {"cell_A": [[-7.498, 0.0, 0.0], [2.499, -8.658, 0.0], [0.0, 0.0, 24.768]], "symbols": ["B", "N", "B", "N", "B", "N", "B", "N", "B", "N", "B", "N", "B", "N", "B", "N", "B", "N", "B", "N", "B", "N", "B", "N", "Ta", "Ta", "Ta", "Ta", "Ta", "Ta", "Ta", "Ta", "Ta", "Ta", "Ta", "Ta", "Ta", "Ta", "Ta", "Ta", "Ta", "Ta", "Ta", "Ta", "Ta", "Ta", "Ta", "Ta", "Ta", "Ta", "Ta", "Ta", "Ta", "Ta", "Ta", "Ta", "Ta", "Ta", "Ta", "Ta"], "positions_A": [[-7.702, -9.686, 17.235], [-7.708, -8.235, 17.322], [-8.933, -7.54, 17.641], [-8.916, -6.094, 17.694], [-10.156, -5.367, 17.563], [-10.185, -3.914, 17.513], [-5.168, -9.71, 17.515], [-5.149, -8.277, 17.309], [-6.422, -7.542, 16.993], [-6.449, -6.068, 17.236], [-7.664, -5.376, 17.528], [-7.681, -3.92, 17.653], [-8.933, -3.207, 17.6], [-8.938, -1.771, 17.402], [-2.704, -9.681, 17.717], [-2.681, -8.252, 17.811], [-3.894, -7.547, 17.451], [-3.89, -6.091, 17.36], [-5.16, -5.358, 17.068], [-5.211, -3.906, 17.396], [-6.433, -3.184, 17.64], [-6.441, -1.753, 17.822], [-3.951, -3.196, 17.346], [-3.972, -1.741, 17.398], [-0.076, 0.164, 14.965], [-4.514, -1.495, 14.956], [-1.685, -2.813, 14.988], [1.404, -4.348, 15.097], [-3.539, -5.852, 15.027], [-0.33, -7.324, 15.054], [-2.693, -7.95, 13.468], [-2.293, -0.737, 13.429], [0.631, -2.171, 13.502], [-3.937, -3.614, 13.455], [-1.054, -5.039, 13.5], [1.838, -6.46, 13.395], [-0.417, -7.215, 11.818], [0.0, 0.0, 11.818], [-4.582, -1.443, 11.818], [-1.666, -2.886, 11.818], [1.25, -4.329, 11.818], [-3.333, -5.772, 11.818], [1.875, -6.494, 10.106], [-2.708, -7.937, 10.106], [-2.291, -0.722, 10.106], [0.625, -2.165, 10.106], [-3.957, -3.608, 10.106], [-1.041, -5.051, 10.106], [-3.333, -5.772, 8.468], [-0.417, -7.215, 8.468], [2.499, -8.658, 8.468], [-4.582, -1.443, 8.468], [-1.666, -2.886, 8.468], [1.25, -4.329, 8.468], [-1.041, -5.051, 7.006], [1.875, -6.494, 7.006], [-2.708, -7.937, 7.006], [-2.291, -0.722, 7.006], [0.625, -2.165, 7.006], [-3.957, -3.608, 7.006]]}}], "notes_on_the_results": {"notes": ["in the first cell, the atoms of the sheet's lowest plane lie from 1.98 to 2.82 Å over the contact's top plane, and the barriers are means over places that differ by up to 0.76 eV", "in the second cell, the atoms of the sheet's lowest plane lie from 1.98 to 2.81 Å over the contact's top plane, and the barriers are means over places that differ by up to 0.79 eV", "the sheet is chemically bound, by over 1 J/m², so mixed states may lie in its gap, and the barriers only say where the free sheet's edges would lie"]}, "run_times": ["starting structure from the learned potential PET-MAD, 2 runs (54 to 60 atoms): 60 s each on 16 vCPUs (AMD EPYC).", "r²SCAN+rVV10 relaxation in our DFT code, 2 runs (54 to 60 atoms): 162 to 225 s each on 16 vCPUs (AMD EPYC).", "r²SCAN+rVV10 single point in our DFT code, 2 runs (54 to 60 atoms): 80 to 122 s each on 16 vCPUs (AMD EPYC).", "r²SCAN+rVV10 single points on the whole and its two parts in our DFT code, 2 runs (54 to 60 atoms): 70 to 114 s each on 16 vCPUs (AMD EPYC)."]}